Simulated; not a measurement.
{"conductor": "NiAl (CsCl type)", "grain_boundary": "asymmetric 43.2° boundary (5 -8 4)/(-10 -2 1) (Σ35)", "series": ["Asymmetric high-angle grain boundaries in NiAl (CsCl type)", "The asymmetric 43.2° boundary (5 -8 4)/(-10 -2 1) (Σ35) in cubic conductors"], "method_of_the_energies": "Plane-wave PAW DFT in our DFT code, at 0 K, without vibrations or spin–orbit coupling. The periodic cell has 218 atoms, and two boundaries about 16 Å apart, which an inversion makes alike. r²SCAN relaxed its atoms (to 0.015 eV/Å, on a coarser mesh, and without the program's test for saddles) and its third vector. The energies are single points on a mesh of 24 k-points in the whole zone, in a single layer along the normal, with a Gaussian smearing of 0.15 eV extrapolated to none, and with the search for lower electronic states on. Those in PBEsol and RPBE are on r²SCAN's structures, scaled evenly to each method's own bulk volume. The plane waves fade out smoothly around 480 eV in r²SCAN, 450 eV in PBEsol and 450 eV in RPBE. The boundary's energy is the excess over the perfect crystal, on the same k-points in the plane, so that much of their error cancels.", "method_of_the_resistance": "Landauer transmission at zero bias between two semi-infinite perfect crystals, from plane-wave PAW DFT in our DFT code, in r²SCAN, PBEsol and LAK (the meta-GGA of Lebeda, Aschebrock and Kümmel), all on one structure. The junction's potential comes from a slab of 324 atoms, with about 15 Å or more of each crystal, k-points that span 38 Å or more, a Gaussian smearing of 0.1 eV and no search for lower electronic states. Each crystal's potential comes from a bulk run of its own. The plane waves fade out smoothly around 480 eV in r²SCAN, 360 eV in PBEsol and 570 eV in LAK. The conductance per area, G, is averaged over the electrons' energies at 300 K, with the atoms at rest, and is summed over 66 inequivalent k-points in r²SCAN, on a fixed mesh of 16×8. With G₁ and G₂ the perfect crystals' ballistic conductances, the specific resistance is 1/G − (1/G₁ + 1/G₂)/2, a formula that takes the arriving electrons' directions to be randomised. 1 fΩ m² is 10⁻¹⁵ Ω m². The junction is one boundary of the periodic cell, cut midway to the next on each side, and not relaxed again. The program's second, refined self-consistent run was left out.", "structure_found_by": "Learned potentials only proposed the structures. 4 independent searches, and one more from their best, made 25,929 trials on the learned NEP89 and PET-MAD-XS, many with annealing, that varied the grains' slide and the boundary's number of atoms, and exchanged unlike atoms, at the crystal's own composition. The learned PET-MAD ranked the best, and another learned potential annealed the lowest again. r²SCAN relaxed 15 candidates, and this is the lowest that ended soundly, as the relaxation's mesh ranked them. No larger repeat was tried, and the search kept the boundary to a layer about 10 Å thick.", "tests": "These tests began from our usual meshes, which have a single layer of k-points along the normal. We tested one randomly drawn high-angle boundary in each of nine conductors, in r²SCAN. Grains about 1.7 times as thick changed the energy by at most 3%. Outside MoSi2, they changed the resistance by 4% in Cu and by under 2% in the rest. In six, 18 Å of each crystal in place of 11, and a finer sum over k-points, each changed the resistance by under 1%. MoSi2's changed by 7% with a longer slab and by 2% with a finer sum. Searches twice as long, from other seeds, changed the energy by at most 1.9% for eight boundaries in elemental metals and eight in compounds, but two of their resistances by 5 and 9%. For one boundary each in CoAl, RhAl, IrAl, NiSi and NiSi2, 22 Å of each crystal in place of 15 changed the resistance by at most 0.4%, though a crystal's potential had strayed by up to 0.5 eV. On 15 ordered grain boundaries in 11 conductors, 25 Å of each crystal in the slab changed the resistance by at most 0.5%. As a second code, SIESTA with TBtrans repeated 21 of our smaller general boundaries and faults in PBEsol, on the same structures and by the same formula. Of those, 9 had guests, and all were drawn at random. Our DFT code's whole resistance differed from SIESTA's by a median 0.9%, and by at most 19%.", "lab_check": "We found no usable measurement of the resistance of a boundary or fault in such a compound. On elemental metals' clean boundaries this method missed its lab check, as in earlier studies, since real polycrystals resisted up to several times as much. These energies haven't been compared with measurements.", "geometry": {"chosen": "At random, from the boundaries with unlike planes on the two sides that fit a small periodic cell, are turned by over 15° and lie over 10° from a symmetric one, leaving out those near Σ3 to Σ11. It stands for a general boundary, but isn't a draw from a real film's.", "lower grain": {"plane": "(5 -8 4)", "along_x": "[0 -1 -2]"}, "upper grain": {"plane": "(-10 -2 1)", "along_x": "[0 -1 -2]"}, "disorientation_deg": 43.2, "that_smallest_equivalent_rotation's_axis_from_the_boundary's_normal_deg": 38, "sigma": 35, "largest_strain_of_either_grain_in_the_plane_percent": 0.0, "r²SCAN_lattice_constants_A": [2.864, 2.864, 2.864]}, "doubts": ["Some of these results are doubtful; see the notes after them."], "energy_J_m2": {"r²SCAN": 1.22, "PBEsol": 1.13, "RPBE": 1.01}, "resistance": {"r²SCAN": {"specific_resistance_fOhm_m2": 0.691, "conductance_per_fOhm_m2": 0.5979, "perfect_crystal's_ballistic_conductance_per_fOhm_m2": {"lower grain": 1.05, "upper grain": 0.987}, "percent_of_channels_reflected": {"lower grain": 43.3, "upper grain": 39.4}, "percent_that_must_reflect_for_want_of_a_channel_at_the_same_wavevector_of_this_cell": {"lower grain": 10.0, "upper grain": 4.0}, "change_in_the_resistance_on_every_other_k_point_percent": 0.3}, "PBEsol": {"specific_resistance_fOhm_m2": 0.658, "conductance_per_fOhm_m2": 0.6122, "perfect_crystal's_ballistic_conductance_per_fOhm_m2": {"lower grain": 1.06, "upper grain": 0.995}, "percent_of_channels_reflected": {"lower grain": 42.2, "upper grain": 38.4}, "percent_that_must_reflect_for_want_of_a_channel_at_the_same_wavevector_of_this_cell": {"lower grain": 10.0, "upper grain": 4.0}, "change_in_the_resistance_on_every_other_k_point_percent": 0.7}, "LAK": {"specific_resistance_fOhm_m2": 0.736, "conductance_per_fOhm_m2": 0.582, "perfect_crystal's_ballistic_conductance_per_fOhm_m2": {"lower grain": 1.05, "upper grain": 0.985}, "percent_of_channels_reflected": {"lower grain": 44.7, "upper grain": 40.9}, "percent_that_must_reflect_for_want_of_a_channel_at_the_same_wavevector_of_this_cell": {"lower grain": 10.0, "upper grain": 4.0}, "change_in_the_resistance_on_every_other_k_point_percent": -0.3}}, "its_range_across_methods_as_percent_of_their_mean": 11.1, "resistivity_that_one_such_boundary_across_a_line_every_10_nm_would_add_uOhm_cm": {"r²SCAN": 6.91, "PBEsol": 6.58, "LAK": 7.36}, "resistance_over_that_of_a_wall_that_scatters_every_electron_at_random": {"r²SCAN": 0.7, "PBEsol": 0.68, "LAK": 0.75}, "copper_by_the_same_methods": {"of": "the same boundary", "specific_resistance_fOhm_m2": {"r²SCAN": 0.178, "PBEsol": 0.177, "LAK": 0.183}, "this_one's_over_that": {"r²SCAN": 3.9, "PBEsol": 3.7, "LAK": 4.0}}, "another_form_of_this_boundary": {"about": "In r²SCAN, the highest form on which one of the searches ended, as the relaxation's mesh ranked them.", "energy_J_m2": 1.25, "specific_resistance_fOhm_m2": 0.617}, "the_boundary": {"about": "In r²SCAN, against the perfect crystal with as many atoms. An atom is disturbed if its dozen or so nearest neighbours lie, as a root mean square, over 0.25 Å from their places on either side, where one of the wrong element counts as missing.", "repeat's_area_A2": 84.0, "excess_volume_A3_per_A2": 0.31, "disturbed_atoms_per_nm2": 45.2, "thickness_of_their_layer_A": 7.0, "change_in_pairs_within_2.67_A_per_nm2": {"Al–Al": 2.4, "Al–Ni": -28.6, "Ni–Ni": 13.1}, "shortest_distances_A": {"Al–Al": {"here": 2.52, "in_the_bulk": 2.86}, "Al–Ni": {"here": 2.29, "in_the_bulk": 2.48}, "Ni–Ni": {"here": 2.4, "in_the_bulk": 2.86}}, "roomiest_hole's_distance_to_its_atoms_A": {"here": 2.09, "in_the_bulk": 1.6}}, "structure": {"repeat_in_the_plane_A": [[6.4036, 0.0, 0.0], [0.0, 13.1234, 0.0]], "lower_crystal": {"fills_the_heights_below_A": -0.07, "vectors_A": [[-6.4036, 0.0, 0.0], [0.0, -13.1234, 0.0], [2.5614, 3.1246, 0.2795]], "atoms_A": [["Ni", 0.0, 6.562, 0.0], ["Al", -1.921, 8.124, 0.14]]}, "atoms_between_A": [["Ni", 0.0, 6.562, 0.0], ["Al", 4.492, 8.187, 0.327], ["Ni", 2.601, 9.768, 0.511], ["Al", 0.669, 11.297, 0.579], ["Ni", 5.141, 12.834, 0.591], ["Al", 3.191, 1.225, 0.613], ["Ni", 1.249, 2.746, 0.627], ["Al", 5.748, 4.309, 0.765], ["Ni", 3.843, 5.895, 0.989], ["Al", 1.933, 7.551, 1.34], ["Ni", 0.054, 9.146, 1.632], ["Al", 4.528, 10.692, 1.742], ["Ni", 2.6, 12.236, 1.798], ["Ni", 5.121, 2.144, 1.815], ["Al", 0.649, 0.619, 1.842], ["Al", 3.197, 3.692, 1.852], ["Ni", 1.269, 5.255, 1.996], ["Al", 5.775, 6.9, 2.345], ["Ni", 3.869, 8.565, 2.746], ["Al", 1.962, 10.091, 2.913], ["Ni", 2.609, 1.561, 3.003], ["Al", 0.633, 3.077, 3.006], ["Ni", 0.037, 11.625, 3.028], ["Al", 4.52, 0.022, 3.029], ["Ni", 5.119, 4.616, 3.093], ["Al", 3.218, 6.283, 3.31], ["Ni", 1.302, 7.914, 3.701], ["Al", 5.81, 9.47, 4.055], ["Ni", 2.553, 4.087, 4.084], ["Ni", 3.885, 10.981, 4.17], ["Al", 1.986, 12.553, 4.199], ["Al", 4.47, 2.517, 4.279], ["Ni", 6.383, 0.963, 4.312], ["Al", 0.631, 5.584, 4.346], ["Ni", 5.171, 7.219, 4.654], ["Al", 3.315, 8.738, 5.286], ["Al", 1.899, 2.019, 5.294], ["Ni", 0.007, 3.47, 5.306], ["Al", 4.486, 5.036, 5.362], ["Ni", 1.379, 10.367, 5.406], ["Ni", 3.941, 0.413, 5.425], ["Al", 5.879, 11.9, 5.442], ["Ni", 2.423, 6.478, 5.529], ["Al", 0.651, 8.026, 6.064], ["Ni", 2.521, 4.215, 6.476], ["Ni", 1.729, 13.009, 6.527], ["Al", 3.399, 11.262, 6.57], ["Ni", 0.129, 5.661, 6.679], ["Al", 5.945, 1.137, 6.784], ["Ni", 5.305, 9.597, 6.864], ["Ni", 4.303, 6.998, 6.936], ["Al", 3.429, 2.168, 7.294], ["Al", 0.676, 3.459, 7.624], ["Ni", 0.006, 11.885, 7.806], ["Al", 4.615, 4.707, 7.897], ["Al", 2.155, 6.103, 7.985], ["Ni", 4.011, 0.009, 8.067], ["Al", 6.013, 7.298, 8.425], ["Al", 3.439, 8.586, 8.443], ["Ni", 1.361, 1.31, 8.524], ["Al", 0.803, 9.738, 8.596], ["Ni", 5.253, 2.463, 8.84], ["Al", 4.629, 10.93, 9.036], ["Ni", 2.702, 3.766, 9.048], ["Al", 2.047, 12.186, 9.162], ["Ni", 0.204, 5.099, 9.35], ["Ni", 4.027, 6.406, 9.576], ["Al", 5.881, 0.283, 9.649], ["Ni", 1.522, 7.664, 9.833], ["Al", 3.313, 1.553, 9.977], ["Ni", 5.316, 8.844, 10.148], ["Ni", 2.704, 10.042, 10.302], ["Al", 0.786, 2.853, 10.303], ["Ni", 0.188, 11.241, 10.543], ["Al", 4.653, 4.133, 10.558], ["Al", 2.12, 5.413, 10.803], ["Ni", 3.92, 12.482, 10.833], ["Al", 5.962, 6.664, 11.117], ["Ni", 1.397, 0.605, 11.176], ["Al", 3.395, 7.911, 11.384], ["Ni", 5.258, 1.886, 11.486], ["Al", 0.813, 9.137, 11.652], ["Ni", 2.73, 3.186, 11.762], ["Al", 4.638, 10.38, 11.897], ["Ni", 0.185, 4.465, 12.054], ["Al", 2.064, 11.59, 12.158], ["Ni", 4.028, 5.712, 12.332], ["Al", 5.893, 12.819, 12.425], ["Ni", 1.472, 6.954, 12.63], ["Al", 3.339, 0.954, 12.716], ["Ni", 5.298, 8.203, 12.928], ["Al", 0.798, 2.219, 13.006], ["Ni", 2.725, 9.447, 13.183], ["Al", 4.652, 3.488, 13.293], ["Ni", 0.149, 10.685, 13.455], ["Al", 2.1, 4.746, 13.58], ["Ni", 3.991, 11.917, 13.723], ["Al", 5.934, 6.001, 13.876], ["Ni", 1.43, 0.037, 13.973], ["Al", 3.373, 7.25, 14.163], ["Ni", 5.277, 1.287, 14.233], ["Al", 0.807, 8.505, 14.448], ["Ni", 2.724, 2.541, 14.525], ["Al", 4.642, 9.756, 14.729], ["Ni", 0.168, 3.792, 14.807], ["Al", 2.074, 11.003, 15.004], ["Ni", 4.01, 5.038, 15.114], ["Al", 5.923, 12.247, 15.277], ["Ni", 1.446, 6.293, 15.398], ["Al", 3.364, 0.363, 15.543]], "upper_crystal": {"fills_the_heights_above_A": 15.613, "vectors_A": [[-6.4036, 0.0, 0.0], [0.0, -13.1234, 0.0], [-2.5614, 1.2498, 0.2795]], "atoms_A": [["Ni", 5.286, 0.675, 17.08], ["Al", 3.364, 0.363, 15.543]]}}, "notes_on_the_results": {"doubts": ["Atoms in the middle between the two boundaries lie up to 0.3 Å from the crystal's sites, so the junction is strained where it meets the perfect crystals, and a longer cell may give other values.", "In r²SCAN another form, within 0.03 J/m² of this one, resists 11% less.", "In r²SCAN and PBEsol: a crystal's potential in the slab strays from its bulk's by over 0.15 eV somewhere, so the slab may be too short."]}, "run_times": ["r²SCAN relaxation of the bulk, in our DFT code (2 atoms): 6 s on 16 vCPUs (AMD EPYC).", "search for the boundary's low forms, on the learned potentials NEP89, PET-MAD-XS and PET-MAD, 5 runs: 5,446 to 5,487 s each on 32 vCPUs (AMD EPYC, Intel Xeon).", "anneals by molecular dynamics, and relaxations with a learned potential, and not DFT, 3 runs (216 to 220 atoms): 249 to 367 s each on one shared H100.", "r²SCAN relaxation of a form of the boundary, in our DFT code, 15 runs (212 to 232 atoms): 87 to 343 s each on 16 vCPUs (AMD EPYC, Intel Xeon, Intel Xeon 6975P-C, Intel Xeon Platinum 8259CL).", "r²SCAN single points of the grains' perfect crystals, in our DFT code, 2 runs (2 atoms): 11 to 80 s each on 16 vCPUs (Intel Xeon 6975P-C, Intel Xeon Platinum 8488C).", "r²SCAN single point of the bicrystal, in our DFT code, in which at least one calculation stopped for want of memory, 2 runs: 1,185 to 1,628 s each on 16 vCPUs (AMD EPYC, Intel Xeon).", "r²SCAN single point of the bicrystal, in our DFT code, 2 runs (218 to 220 atoms): 69 to 81 s each on one H100.", "PBEsol relaxation of the bulk, in our DFT code (2 atoms): 6 s on 16 vCPUs (AMD EPYC).", "PBEsol single point of the bicrystal, in our DFT code (218 atoms): 830 s on 16 vCPUs (Intel Xeon).", "PBEsol single points of the grains' perfect crystals, in our DFT code (2 atoms): 24 s on 16 vCPUs (AMD EPYC).", "RPBE relaxation of the bulk, in our DFT code (2 atoms): 6 s on 16 vCPUs (AMD EPYC).", "RPBE single point of the bicrystal, in our DFT code, in which at least one calculation stopped for want of memory: 1,175 s on 16 vCPUs (Intel Xeon 6975P-C).", "RPBE single point of the bicrystal, in our DFT code (218 atoms): 47 s on one H100.", "RPBE single points of the grains' perfect crystals, in our DFT code (2 atoms): 77 s on 16 vCPUs (Intel Xeon).", "r²SCAN transmission in our DFT code, 2 runs (324 to 325 atoms): 146 to 158 s each on one H100.", "PBEsol transmission in our DFT code (324 atoms): 131 s on one H100.", "LAK transmission in our DFT code (324 atoms): 177 s on one H100."]}